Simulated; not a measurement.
{"formula": "Rb2NaCrF6", "space_group": "Fm-3m", "property": "orbital make-up of the electronic states", "method": {"name": "r²SCAN+U (U = 1 eV on Cr), with Löwdin's projections of the states", "program": "our DFT code", "known_error": "In our tests on eleven compounds of Cr to Ni, VASP's U, which acts on other orbitals than our DFT code's, gave the d states 1 to 9 points more of the valence edge, in one made the lowest empty state another band's, and moved the d states' centre up by up to 0.4 eV and the anion's p down by up to 0.6 in the five where those were compared, while another choice of orbitals often changes a share by 10 to 60% of itself."}, "notes": ["Our DFT code projects the states on free atoms' orbitals, made orthogonal by Löwdin's method, and our own script averages over energy, so counts and shares are approximate.", "A shell's centre is the mean energy of the middle 80% of its filled states, over all its element's atoms, and its marks are the means around their 10% and 90% points. Its count includes its share of the bonds, so a formally empty shell has one too.", "What a shell has below the lowest energy that is counted, as in the 2s bands of N, O and F, is left out, so its count can be short.", "Energies are from the valence-band top, and states are counted down to −12 eV, or −17 for Rb 4p. A shell may have gaps between its marks, so its centre is a mean and needn't be a level. Weight in a distant band can pull a mark far out, and the centre too.", "The U lowers the filled states of the shell that it acts on and raises the empty ones, so these figures depend on its size.", "The shares of the highest filled and the lowest empty state are means over any states that are degenerate with them. Those within 0.3 eV can differ, since a flatter band nearby can outweigh that state.", "The rest of the states lies in shells that aren't named, such as most elements' outer s, or in no orbital, as between the atoms. Most metals' empty p shells aren't projected on, so their neighbours' counts and shares take in part of that weight.", "These states are calculated without spin–orbit coupling, which would split Rb 4p.", "The remaining notes are on the crystal's structure and ground state.", "In our tests on five chlorides and bromides, the gap in r²SCAN with a U was up to 1.5 eV too narrow. We have tested no fluoride, whose gap may be several eV too narrow.", "r²SCAN+U can choose the wrong magnetic order, or give one to a crystal that really has none."], "caution": "The crystal's structure or ground state is in some doubt; see the notes after the results.", "structure": {"cell": {"a": 8.398}, "sites": [["Rb", "8c", 0.25, 0.25, 0.25], ["Na", "4a", 0, 0, 0], ["Cr", "4b", 0.5, 0.5, 0.5], ["F", "24e", 0.2712, 0, 0]], "relaxed_in": "r²SCAN+U (U = 1 eV on Cr)", "starting_structure": "a measured one from the Crystallography Open Database"}, "values": {"filled_shells": {"Rb 4p": {"electrons_per_atom": 6.0, "centre_eV": -8.67, "lower_mark_eV": -8.8, "upper_mark_eV": -8.3}, "Cr 3d": {"electrons_per_atom": 3.9, "centre_eV": -1.99, "lower_mark_eV": -4.5, "upper_mark_eV": 0.0}, "F 2p": {"electrons_per_atom": 5.7, "centre_eV": -3.32, "lower_mark_eV": -4.6, "upper_mark_eV": -2.4}}, "shares_within_0.3_eV_of_the_valence_band_top_percent": {"Cr 3d": 69, "F 2p": 28, "the rest": 4}, "shares_within_0.3_eV_of_the_conduction_band_bottom_percent": {"Cr 3d": 74, "F 2p": 19, "the rest": 7}, "shares_of_the_highest_filled_state_percent": {"Cr 3d": 68, "F 2p": 29, "the rest": 3}, "shares_of_the_lowest_empty_state_percent": {"Cr 3d": 75, "F 2p": 15, "the rest": 10}, "other_spins_edge_below_the_valence_band_top_eV": 2.19, "other_spins_edge_above_the_conduction_band_bottom_eV": 0.93, "top_and_bottom_have_opposite_spins": false}, "ground_state": {"method": "r²SCAN+U", "program": "our DFT code", "energy_above_hull_meV_per_atom": 0, "magnetic_order": "ferromagnetic", "kind_of_order_is_decided_in_this_method": false}, "notes_on_the_results": {"notes": ["The highest energy at which Rb 4p holds most of the states is −8.43 eV, and the next band begins 3.20 eV above that.", "The remaining notes are on the crystal's structure and ground state.", "The magnetic order is undecided, since the lowest states are too close to rank with confidence.", "The gap depends on the order: in r²SCAN+U and on the same k-points, another state, with opposed spins and no net moment, has a gap that is 0.07 eV wider."]}, "run_times": {"this_property": ["Our DFT code, r²SCAN+U single point with density of states (10 atoms, 5×5×5 k-mesh, 12×12×12 k-mesh for the density of states, spin-polarised): 11 s on 16 vCPUs (AMD EPYC)."]}}